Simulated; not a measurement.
{"step": "Ti(N(CH3)2)4* → Ti(N(CH3)2)3* + N(CH3)2*", "covered_by": "Si*, 16 in the cell, or 8.8 a nm²", "face": "C54-TiSi₂(111)", "about": "Part of a network of reactions for the thermal atomic layer deposition of TiSi2 on itself. The slab was cut from the crystal at rev-vdW-DF2's lattice (a = 4.805, b = 8.267, c = 8.541 Å), and is 6.9 Å thick, with its lowest 42% of atoms held and Si outermost. In rev-vdW-DF2 it had the lowest surface energy of 26 endings of 9 low-index faces that aren't polar, each in its smallest cell, at chemical potentials midway between those of the film's equilibria with its two neighbouring solids. In rev-vdW-DF2's tests of this slab with Cl, CO and an adatom, a finer k-mesh than the energies' moved an energy of adsorption by up to 0.01 eV (1.1%), a wider cell (where the site was the same) by 0.006 eV (0.5%), and more held layers by 0.04 eV (3.5%), where the percentages are of those energies' mean size. The film is taken to be this form of the crystal, though it may grow in another, or be amorphous.", "method": "Plane-wave PAW DFT in our DFT code. rev-vdW-DF2 made the structures and vibrations, from starts that learned potentials proposed, and r²SCAN+rVV10, optB88-vdW and RPBE are single points on those structures. optB88-vdW is close kin to rev-vdW-DF2, so their agreement shows little. RPBE has no dispersion, so it binds large fragments too weakly, to the slab and to each other. A star marks what is adsorbed. Energies are electronic, with no zero-point energy unless they say so. PET-MAD ran with D3 dispersion. The slab is Ti32Si64, with its lowest 40 atoms held, in a cell of 1.82 nm² by 27.5 Å, with a dipole correction. Its k-mesh is 2×2 shifted for structures and 2×2 shifted for energies, which are extrapolated from a Gaussian smearing of 0.2 eV. Each energy had a search for lower electronic states. rev-vdW-DF2's also tested for a magnet, and the other methods have spin only where it found one. In a bond or a structure the slab's atoms are marked (s) and the layer's (l), and z is from the slab's highest atom under the layer alone. Atoms count as bonded within 1.22 times the sum of their covalent radii plus 0.1 Å, and hollows of different stacking aren't told apart. Wavenumbers are with the slab held still, so by the reduced mass the stretch of a bond to one of its atoms is too low, by up to about half where that atom is much the lighter. The layer is held still too, so the stretch of a heavy atom's bond to one of its light atoms can be several times too low. The layer serves as the surface. Its atoms stay near their places in the lowest arrangement found in which all touch the slab, and none of the slab's moves by over about 1.8 Å. Each energy is taken against that layer alone. Whatever the equation names is added to the whole layer. Whether such a layer would form, or last at a process's temperature, isn't tested here. Each reactant and product is at its lowest found, in a cell of its own with the whole layer. But Ti(N(CH3)2)4* was sought by landing the free molecule, so a lower form may lie behind a barrier. A path may pass through such a form, and the values still count from the given one.", "the_layer_alone_in_rev-vdW-DF2": {"copies_by_their_bonds": {"Si to 2 Si and 1 Ti": 7, "Si to 4 Si and 2 Ti": 5, "Si to 2 Si and 2 Ti": 2, "Si to 3 Si and 2 Ti": 1, "Si to 1 Si and 1 Ti": 1}, "contacts_of_bonding_length_between_copies": {"Si–Si": 14}, "it_rebuilds_the_face": "It moves atoms of the slab by up to about 1.2 Å."}, "search": "The learned potential PET-MAD began 18 scans and 40 guesses with the bonds half made, and refined the lowest. Another search began from a low pose of Ti(N(CH3)2)4* that DFT had relaxed, and DFT also tried pulling that apart. DFT tried only the lowest few paths, and a lower one may exist. Moves between sites are taken to be faster than the step.", "known_errors": ["Against 15 barriers of small molecules on Ru, Rh, Ir and NiAl, derived from measurements (three are those of functionals that match molecular beams, one of them RPBE), the mean absolute error was 0.41 eV (46% of the mean size) in rev-vdW-DF2, 0.50 (55%) in r²SCAN+rVV10, 0.35 (39%) in optB88-vdW and 0.16 (18%) in RPBE. On average rev-vdW-DF2 put the 7 from the gas 0.56 eV (77%) too low, the 5 splittings on the surface 0.29 eV (31%) too low and the 3 recombinations 0.28 eV (22%) too high. In rev-vdW-DF2, 29 differences between them of over 0.2 eV (0.87 on average) were 58% off, and 86% had the right sign. So rev-vdW-DF2 missed our pass mark (0.2 eV and 25%, with differences under 50% off and 85% right in sign). RPBE met it. Trends between faces are barely tested. No measured case had a halogen, a precursor or a large ligand, or was on Mo or a silicide.", "In all 26 whole reactions that were checked against tabulated enthalpies (of metal halides, carbonyls and RuO₄), all four methods put the way from the gaseous precursor to the film too far uphill, by a mean 1.6 to 1.9 eV a molecule (47% to 57% of the mean size). Their spread doesn't show this error, and how it's shared among the steps is unknown.", "That check is of clean faces. Among spectators only two values were checked, water's binding among O on Ru and CO's barrier to burning among O on Rh (with 0.44 of a layer, against the measured 0.5), and the mean absolute error was 0.18 eV (20% of the mean size) in rev-vdW-DF2, 0.33 (37%) in r²SCAN+rVV10, 0.18 (21%) in optB88-vdW and 0.27 (30%) in RPBE. These are too few for a pass.", "A lower arrangement may exist. A fragment that is no step's reactant has seldom had such a start.", "Of 161 random states and tops on covered faces, a search twice as long from another seed found one lower by over 0.1 eV for 29 (18%), by 1.12 eV at most, and only a higher one for 25. It found one for 1 of the 2 that had none.", "In 14 random cases with no spin in the narrower cells, VASP's r²SCAN+rVV10 gave the saddles' heights over their two ends within 0.008 eV of this program's on average (1.0% of their mean size), and 0.04 eV at worst."], "outcome": "The top is a saddle that was converged on DFT's forces, with a negative curvature along its mode. DFT relaxations from its two sides gave the structures before and after it. Those could stop at 0.05 eV/Å, so either may be a shelf and no true minimum.", "top_above_the_reactants_eV": {"covered": {"rev-vdW-DF2": 0.53, "r²SCAN+rVV10": 0.67, "optB88-vdW": 0.42, "RPBE": 1.0, "range": "0.58 eV, 89% of their mean size (0.25 eV without RPBE)"}, "clean": {"rev-vdW-DF2": 0.31, "r²SCAN+rVV10": 0.35, "optB88-vdW": 0.31, "RPBE": 0.26}}, "top_above_the_free_molecule_eV": {"covered": {"r²SCAN+rVV10": -1.22, "optB88-vdW": -1.38, "RPBE": 1.16, "signs": "differ, but only by RPBE's"}, "clean": {"rev-vdW-DF2": -1.55, "r²SCAN+rVV10": -1.68, "optB88-vdW": -1.68, "RPBE": 0.64}}, "top_above_the_products_eV": {"covered": {"rev-vdW-DF2": 1.19, "r²SCAN+rVV10": 1.46, "optB88-vdW": 0.93, "RPBE": 1.07, "range": "0.53 eV, 46% of their mean size (0.53 eV without RPBE)"}}, "reaction_energy_eV": {"covered": {"rev-vdW-DF2": -0.66, "r²SCAN+rVV10": -0.79, "optB88-vdW": -0.51, "signs": "agree"}}, "rise_of_the_top_from_the_clean_face_eV": {"r²SCAN+rVV10": 0.47, "optB88-vdW": 0.29, "RPBE": 0.52, "signs": "agree"}, "rates": {"about": "By transition-state theory, at kT/h over the highest in free energy of the top and the two sides, with no tunnelling, diffusion or count of equivalent paths. Where two fragments meet, a constant is per site, and is to be multiplied by both coverages. The adsorbate's atoms vibrate harmonically on a rigid slab, with imaginary modes and those under 50 cm⁻¹ raised to that, which understates the entropy of what is loosely bound. They leave out the layer's own vibrations and the entropy of its arrangements.", "°C": [200, 300, 400], "forward": {"rev-vdW-DF2_zero_point_change_to_the_top_eV": 0.02, "rev-vdW-DF2_prefactor_over_the_top_at_300_°C_per_s": "6.9e+11", "log10_rate_constant_per_s": {"rev-vdW-DF2": [6.0, 7.0, 7.7], "r²SCAN+rVV10": [4.6, 5.8, 6.7], "optB88-vdW": [7.2, 8.0, 8.6], "RPBE": [1.1, 3.0, 4.3], "range": [6.1, 5.0, 4.3], "range_without_RPBE": [2.6, 2.2, 1.9]}}, "backward": {"rev-vdW-DF2_zero_point_change_to_the_top_eV": -0.04, "rev-vdW-DF2_prefactor_over_the_top_at_300_°C_per_s": "1.5e+13", "log10_rate_constant_per_s": {"rev-vdW-DF2": [0.9, 3.1, 4.6], "r²SCAN+rVV10": [-2.0, 0.7, 2.6], "optB88-vdW": [3.6, 5.3, 6.5], "RPBE": [2.2, 4.1, 5.5], "range": [5.6, 4.6, 3.9], "range_without_RPBE": [5.6, 4.6, 3.9]}}, "from_the_gas": {"about": "Of an ideal gas that is trapped at every collision, and then either leaves or takes this step, on 15 sites a nm².", "collisions_per_site_and_s_at_10_Pa": [5400.0, 4900.0, 4500.0], "log10_chance_per_collision": {"rev-vdW-DF2": [0.0, -0.2, -1.0], "r²SCAN+rVV10": [0.0, 0.0, -0.5], "optB88-vdW": [0.0, 0.0, -0.1], "RPBE": [-22.3, -19.9, -18.2], "range": [22.3, 19.9, 18.1], "range_without_RPBE": [0.0, 0.2, 0.9]}}}, "in_rev-vdW-DF2": {"apart": {"Ti(N(CH3)2)4*": "Ti to 1 Si; N to 1 Si", "Ti(N(CH3)2)3*": "Ti to 2 Si; N to 1 Si", "N(CH3)2*": "N to 2 Si"}, "along_the_path": {"before": {"eV_against_the_top_on_the_structures_mesh": -0.15, "parting_Ti1–N24_Å": 2.36, "bonded": "Ti to 1 Si; N to 1 Si (×2)"}, "top": {"eV_against_the_top_on_the_structures_mesh": 0.0, "parting_Ti1–N24_Å": 3.07, "bonded": "Ti to 1 Si; N to 1 Si (×2)"}, "after": {"eV_against_the_top_on_the_structures_mesh": -0.25, "parting_Ti1–N24_Å": 4.16, "bonded": "Ti to 2 Si; N to 1 Si (×2)"}}, "at_the_top": {"bonds_to_the_slab_Å": {"Ti1–Si(l)": [2.55], "N24–Si(l)": [1.82], "N33–Si(l)": [1.95]}, "own_bonds_Å": {"Ti1–N6": 1.89, "C2–N6": 1.45, "N6–C7": 1.46, "Ti1–N15": 1.87, "C11–N15": 1.45, "N15–C16": 1.45, "C20–N24": 1.47, "N24–C25": 1.47, "Ti1–N33": 2.19, "C29–N33": 1.48, "N33–C34": 1.48}, "bader_charge_e": -0.43, "bader_charges_e": {"Ti1": 1.77, "C2": 0.35, "N6": -1.11, "C7": 0.31, "C11": 0.35, "N15": -1.11, "C16": 0.3, "C20": 0.31, "N24": -1.37, "C25": 0.31, "C29": 0.27, "N33": -1.32, "C34": 0.29}, "work_function_eV": {"the_layer_alone": 4.85, "with_it": 3.44}, "wavenumbers_cm-1": "95i 50 52 64 75 75 88 99 112 117 123 130 137 149 184 191 196 212 222 237 244 254 264 269 273 280 284 286 296 299 318 324 330 359 423 465 490 562 599 872 900 931 935 1007 1026 1034 1041 1048 1050 1069 1071 1092 1099 1100 1109 1118 1132 1134 1152 1194 1209 1235 1239 1379 1380 1383 1384 1388 1399 1402 1403 1407 1410 1415 1421 1424 1426 1428 1429 1433 1435 1438 1443 1446 1447 1455 1458 2854 2866 2871 2875 2879 2880 2896 2897 2912 2914 2921 2924 2929 2930 2939 2959 2963 2965 2992 2994 3002 3006 3019 3026", "structure_Å": "Ti1 0.00 0.00 3.34; C2 1.20 -1.18 5.87; H3 0.86 -0.24 6.32; H4 2.29 -1.27 6.04; H5 0.72 -2.03 6.41; N6 0.91 -1.23 4.45; C7 1.44 -2.42 3.81; H8 1.24 -2.41 2.73; H9 2.54 -2.49 3.93; H10 0.98 -3.33 4.23; C11 -1.04 1.70 5.66; H12 -0.96 0.77 6.24; H13 -0.44 2.48 6.16; H14 -2.10 2.02 5.68; N15 -0.60 1.50 4.29; C16 -0.85 2.64 3.43; H17 -0.27 3.52 3.74; H18 -1.92 2.92 3.41; H19 -0.56 2.40 2.39; C20 2.74 2.34 3.30; H21 2.44 2.10 4.34; H22 2.03 3.08 2.89; H23 3.74 2.81 3.33; N24 2.73 1.12 2.48; C25 3.73 0.17 2.97; H26 3.68 -0.77 2.40; H27 3.56 -0.05 4.03; H28 4.76 0.57 2.86; C29 -1.89 -2.31 3.23; H30 -2.85 -2.81 3.00; H31 -1.70 -2.40 4.31; H32 -1.10 -2.82 2.67; N33 -1.95 -0.87 2.85; C34 -3.12 -0.25 3.52; H35 -3.02 -0.33 4.61; H36 -3.21 0.80 3.23; H37 -4.05 -0.78 3.22; Si(l) 0.33 -0.14 0.82; Si(l) 2.52 1.28 0.68; Si(l) -2.04 -0.56 0.93"}}, "notes": ["Ti(N(CH3)2)4* is bound differently on the clean face (Ti to 2 Si and 1 Ti; N to 1 Si (×2)), so the two faces' values are of unlike states.", "Some of the clean face's values are from a cell of another width.", "In RPBE the reactant lies above the free molecule at this structure, so barriers and rates from that state mean little there."], "doubts": ["Some of these results are doubtful; see the notes after them."], "notes_on_the_results": {"doubts": ["N(CH3)2* moves an atom of the slab or the layer by 1.11 Å, so it doesn't simply lie on the face as that was cut."]}, "run_times": ["a search for a fragment's layers with the learned potential PET-MAD (136 atoms): 6,369 s on 16 vCPUs (AMD EPYC).", "anneals by molecular dynamics, and relaxations with a learned potential, and not DFT (112 atoms): 98 s on one shared H100.", "relaxations with a learned potential, and not DFT (112 atoms): 3 s on one shared H100.", "rev-vdW-DF2 relaxation of a slab in our DFT code, 5 runs (112 atoms): 106 to 240 s each on 16 vCPUs (AMD EPYC, Intel Xeon).", "rev-vdW-DF2 single point on a slab in our DFT code, with a search for lower electronic states, 4 runs (112 to 149 atoms): 40 to 362 s each on 16 vCPUs (AMD EPYC, Intel Xeon).", "a search for a fragment's poses with the learned potential PET-MAD (149 atoms): 2,000 s on 16 vCPUs (AMD EPYC).", "a search for a step's saddles with the learned potential PET-MAD, 3 runs (149 atoms): 2,213 to 4,721 s each on 16 vCPUs (AMD EPYC, Intel Xeon).", "rev-vdW-DF2 search for a saddle and its ends in our DFT code, with the learned potential PET-MAD choosing the steps, 4 runs (149 atoms): 1,404 to 7,060 s each on 16 vCPUs (AMD EPYC, Intel Xeon).", "r²SCAN+rVV10 single point on a slab in our DFT code, with a search for lower electronic states, 2 runs (112 to 149 atoms): 147 to 175 s each on 16 vCPUs (AMD EPYC).", "optB88-vdW single point on a slab in our DFT code, with a search for lower electronic states, 2 runs (112 to 149 atoms): 55 to 110 s each on 16 vCPUs (AMD EPYC, Intel Xeon).", "RPBE single point on a slab in our DFT code, with a search for lower electronic states, 2 runs (112 to 149 atoms): 42 to 88 s each on 16 vCPUs (AMD EPYC, Intel Xeon).", "rev-vdW-DF2 force constants of an adsorbate by finite differences in our DFT code, 7 runs (149 atoms): 729 to 1,724 s each on 16 vCPUs (AMD EPYC, Intel Xeon)."]}